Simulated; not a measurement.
{"formula": "Ti2TaPtN", "space_group": "P4/mmm", "property": "magnetic moments under pressure", "method": {"name": "r²SCAN, from cells of slightly less and more volume with the shape and atoms relaxed, at 0 K", "program": "dft", "known_error": "In our tests of r²SCAN on three strongly magnetic metals, the net moment's fall with pressure was within 12% of the measured one in two of them, but three times too small in YFe₂, and in 29 crystals whose d ln m/d ln V was 1 or more, another meta-GGA found no magnetic order in half, and typically differed by a factor of two in the rest."}, "notes": ["The values leave out spin–orbit coupling."], "caution": "Some of these results are doubtful; see the notes after them.", "structure": {"cell": {"a": 4.081, "c": 4.201}, "sites": [["Ti", "2e", 0, 0.5, 0.5], ["Ta", "1a", 0, 0, 0], ["Pt", "1c", 0.5, 0.5, 0], ["N", "1b", 0, 0, 0.5]], "relaxed_in": "r²SCAN", "starting_structure": "a calculated one from the Alexandria database"}, "values": {"log_moment_slope_with_log_volume": 2.62, "hydrostatic_bulk_modulus_GPa": 234}, "ground_state": {"method": "r²SCAN", "program": "dft", "energy_above_hull_meV_per_atom": 85, "magnetic_order": "ferromagnetic"}, "notes_on_the_results": {"notes": ["With 2% less and more volume (steps of 0.02 in ln V), and the shape and atoms relaxed, in the same magnetic order, the pressure changes by +4.88 and −4.46 GPa, which is a bulk modulus of 234 GPa. Each 1% of volume changes a by 0.36% and c by 0.27%.", "The integral of the spin density's size, which is 0.21 μB per atom, changes by −4.53% when squeezed and by +5.95% when stretched, so d ln m/d ln V is 2.62. The net moment changes by −0.040 and +0.053 μB per formula unit.", "Its elastic constants didn't settle whether the structure is mechanically stable, and these results are for it with its symmetry kept.", "The remaining notes are on the crystal's structure and ground state.", "DFT often gives a metal weak moments that the real one lacks, so this one's may not be real."]}, "run_times": {"this_property": ["r²SCAN relaxation in a fixed cell, 5 runs (5 atoms, 1,152 k-points, spin-polarised, 1 step): 9 to 21 s each on 16 vCPUs (Intel Xeon), summing to 61 s."]}}